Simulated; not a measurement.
{"formula": "SrNbO2N", "space_group": "Ima2", "property": "Seebeck coefficient against doping and temperature", "of": {"carriers": "electrons"}, "method": {"name": "Boltzmann equation at a constant relaxation time, on r²SCAN's bands with spin–orbit coupling", "program": "The DFT code and BoltzTraP2 26.3.1", "known_error": "In our only tests with gaps over 1 eV in r²SCAN, on three oxides and TiCoSb, whose gaps reach 2.2 eV, it fell short of all 14 measured coefficients, typically by a third."}, "notes": ["BoltzTraP2 interpolated the bands from 470 k-points that symmetry leaves distinct, and misses further points near the edges by about 1 meV.", "Each mass is that of one parabolic band with as many electrons and the same conductivity or Seebeck coefficient.", "The values without an axis are for grains of all orientations side by side.", "While one sign of carrier conducts, the coefficient depends on how the relaxation time changes with energy, and not on its length. The second set of values has scattering in proportion to the density of states, which in doped crystals missed measurements by more, nearly always falling short, and sometimes had the wrong sign.", "Doping only moves the Fermi level in the static crystal's bands, which is crude at 10²¹ per cm³. Phonon drag and polarons are left out, and whether the crystal can be so doped or so heated isn't calculated.", "The remaining notes are on the crystal's structure and ground state.", "The gap in r²SCAN is typically 20 to 30% too narrow, by our tests."], "structure": {"cell": {"a": 7.995, "b": 5.768, "c": 5.832}, "sites": [["Sr", "4a", 0, 0, 0], ["Nb", "4b", 0.25, 0.0134, 0.5003], ["O", "4a", 0, 0, 0.4517], ["O", "4b", 0.25, 0.7204, 0.6688], ["N", "4b", 0.25, 0.2218, 0.7397]], "relaxed_in": "r²SCAN", "starting_structure": "a calculated one from the Open Quantum Materials Database"}, "values": {"net_doping_per_cm3": [1e+18, 1e+19, 1e+20, 1e+21], "seebeck_coefficient_microvolt_per_K": {"300 K": [-430, -238, -88, -54], "600 K": [-538, -342, -171, -101], "900 K": [-626, -430, -250, -140]}, "seebeck_coefficient_with_scattering_by_density_of_states_microvolt_per_K": {"300 K": [-372, -184, -42, 5], "600 K": [-462, -266, -91, -11], "900 K": [-523, -326, -140, -37]}, "seebeck_coefficient_by_axis_microvolt_per_K": {"a": {"300 K": [-433, -241, -90, -42], "600 K": [-536, -341, -166, -88], "900 K": [-616, -419, -237, -129]}, "b": {"300 K": [-428, -237, -90, -68], "600 K": [-547, -353, -188, -119], "900 K": [-652, -456, -278, -156]}, "c": {"300 K": [-427, -235, -85, -57], "600 K": [-534, -338, -168, -102], "900 K": [-624, -428, -248, -140]}}, "conductivity_over_relaxation_time_1e18_per_ohm_m_s": {"300 K": [0.046, 0.45, 4.0, 25], "600 K": [0.04, 0.39, 3.6, 25], "900 K": [0.034, 0.34, 3.2, 25]}, "conductivity_over_relaxation_time_by_axis_1e18_per_ohm_m_s": {"a": {"300 K": [0.065, 0.64, 5.9, 30], "600 K": [0.057, 0.57, 5.2, 31], "900 K": [0.048, 0.47, 4.4, 31]}, "b": {"300 K": [0.028, 0.28, 2.4, 22], "600 K": [0.025, 0.25, 2.3, 22], "900 K": [0.023, 0.23, 2.3, 22]}, "c": {"300 K": [0.044, 0.43, 3.7, 23], "600 K": [0.037, 0.36, 3.3, 23], "900 K": [0.031, 0.31, 2.9, 23]}}, "fermi_level_above_the_conduction_band_bottom_eV": {"300 K": [-0.06, 0.0, 0.11, 0.35], "600 K": [-0.19, -0.07, 0.08, 0.33], "900 K": [-0.35, -0.17, 0.03, 0.3]}, "conductivity_mass_in_electron_masses": {"300 K": [0.62, 0.63, 0.71, 1.1], "600 K": [0.71, 0.72, 0.79, 1.1], "900 K": [0.83, 0.84, 0.89, 1.1]}, "seebeck_mass_in_electron_masses": {"300 K": [0.61, 0.62, 0.67, 1.8], "600 K": [0.71, 0.71, 0.8, 1.8], "900 K": [0.94, 0.95, 1.1, 1.8]}, "highest_power_factor_over_relaxation_time_1e10_W_per_m_K2_s": {"300 K": 7.2, "600 K": 26, "900 K": 49}, "doping_at_that_power_factor_per_cm3": {"300 K": 1e+21, "600 K": 1e+21, "900 K": 1e+21}, "seebeck_coefficient_at_that_power_factor_microvolt_per_K": {"300 K": -54, "600 K": -101, "900 K": -140}, "with_a_coefficient_of_at_least_100_microvolt_per_K": {"highest_power_factor_over_relaxation_time_1e10_W_per_m_K2_s": {"300 K": 3.3}, "doping_at_that_power_factor_per_cm3": {"300 K": 4e+19}, "seebeck_coefficient_at_that_power_factor_microvolt_per_K": {"300 K": -131}}, "gap_of_these_bands_eV": 1.88}, "ground_state": {"method": "r²SCAN", "program": "dft", "energy_above_hull_meV_per_atom": 0, "magnetic_order": "none"}, "notes_on_the_results": {"notes": ["The bands have a gap of 1.88 eV, against a gap of 1.89 eV without spin–orbit coupling.", "Within 0.3 eV of their bottom, the conduction bands have minima at Γ (one valley).", "The highest power factor is sought among the dopings of 10¹⁷ to 10²¹ per cm³ that give the coefficient the carriers' own sign, and leave the Fermi level within 0.5 eV of the gap. At 300, 600 and 900 K it is still rising at one of those limits. At 300 K its coefficient is under 100 μV/K in size, so the carriers' own conduction of heat would leave a poor thermoelectric."]}, "run_times": {"this_property": ["r²SCAN+SOC single point with band energies, 3 runs (10 atoms, 4×4×4 k-mesh): from 14 s (bands at 58 k-points) to 34 s (bands at 250 k-points) on 16 vCPUs (AMD EPYC), summing to 79 s.", "BoltzTraP2, band interpolation and Boltzmann transport (10 atoms, 14 bands, 470 irreducible k-points): 10 s on 4 vCPUs (AMD EPYC).", "BoltzTraP2, band interpolation and search for valleys (10 atoms, 14 bands, 470 irreducible k-points): 4 s on 4 vCPUs (AMD EPYC).", "Together these used 22 vCPU-minutes."]}}